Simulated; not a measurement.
{"formula": "LaRh", "space_group": "Cmcm", "property": "cell", "units": {"volume": "Å³ per atom", "a": "Å", "b": "Å", "c": "Å"}, "notes": ["A calculated cell leaves out zero-point and thermal expansion, unless its method names them.", "The starting structure is a calculated one from the Materials Project, with 4 atoms in the primitive cell.", "A method without structure_from relaxed the crystal itself. Its time sums all of its runs on this crystal, with any search of magnetic orders. A method with structure_from starts from that ground state, whose runs its time leaves out, and so does one with relaxed_again_from, which then relaxes the crystal by its own method. Runs on elements and free atoms, which many crystals share, are mostly left out too. Machines differ, so like runs' times can differ severalfold. K-points are counted before symmetry."], "caution": "Some of these results are doubtful; see the notes after them.", "calculated": {"learned potentials": [{"method": "MACE-MPA-0 (a learned potential that was trained on PBE), at its own relaxed structure and not DFT's", "program": "UPET 0.3.1; MACE 0.3.16; ASE 3.30", "calculation": "a look by learned potentials", "caution": "Some of these results are doubtful; see the notes after them.", "values": {"volume": 24.04}, "vCPU_hours": 0.31, "longest_run": "The learned potentials MACE-MPA-0, PET-MAD, PET-OMat and PET-OMATPES, relaxation in each (36 atoms): 51 s on 4 vCPUs (Intel Xeon)", "time_is_shared_with": ["PET-MAD", "PET-OMATPES", "PET-OMat"]}, {"method": "PET-MAD (a learned potential that was trained on r²SCAN), at its own relaxed structure and not DFT's", "program": "UPET 0.3.1; MACE 0.3.16; ASE 3.30", "calculation": "a look by learned potentials", "caution": "Some of these results are doubtful; see the notes after them.", "values": {"volume": 22.93}, "vCPU_hours": 0.31, "longest_run": "The learned potentials MACE-MPA-0, PET-MAD, PET-OMat and PET-OMATPES, relaxation in each (36 atoms): 51 s on 4 vCPUs (Intel Xeon)", "time_is_shared_with": ["PET-OMATPES", "PET-OMat", "MACE-MPA-0"]}, {"method": "PET-OMat (a learned potential that was trained on PBE), at its own relaxed structure and not DFT's", "program": "UPET 0.3.1; MACE 0.3.16; ASE 3.30", "calculation": "a look by learned potentials", "caution": "Some of these results are doubtful; see the notes after them.", "values": {"volume": 23.92}, "vCPU_hours": 0.31, "longest_run": "The learned potentials MACE-MPA-0, PET-MAD, PET-OMat and PET-OMATPES, relaxation in each (36 atoms): 51 s on 4 vCPUs (Intel Xeon)", "time_is_shared_with": ["PET-MAD", "PET-OMATPES", "MACE-MPA-0"]}, {"method": "PET-OMATPES (a learned potential that was trained on r²SCAN), at its own relaxed structure and not DFT's", "program": "UPET 0.3.1; MACE 0.3.16; ASE 3.30", "calculation": "a look by learned potentials", "caution": "Some of these results are doubtful; see the notes after them.", "values": {"volume": 23.7}, "vCPU_hours": 0.31, "longest_run": "The learned potentials MACE-MPA-0, PET-MAD, PET-OMat and PET-OMATPES, relaxation in each (36 atoms): 51 s on 4 vCPUs (Intel Xeon)", "time_is_shared_with": ["PET-MAD", "PET-OMat", "MACE-MPA-0"]}], "the local density approximation": [{"method": "LDA", "program": "our DFT code", "values": {"volume": 21.96, "a": 3.898, "b": 11.103, "c": 4.059}, "vCPU_hours": 0.089, "longest_run": "Our DFT code, LDA relaxation (4 atoms, 480 k-points, 7 steps): 12 s on 4 vCPUs (AMD EPYC)"}], "GGAs": [{"method": "AM05", "program": "VASP 6.6.1", "values": {"volume": 22.61, "a": 3.921, "b": 11.225, "c": 4.11}}, {"method": "BLYP", "program": "our DFT code", "values": {"volume": 25.5, "a": 4.07, "b": 11.67, "c": 4.295}, "vCPU_hours": 0.11, "longest_run": "Our DFT code, BLYP relaxation (4 atoms, 420 k-points, 4 steps): 14 s on 4 vCPUs (AMD EPYC)"}, {"method": "PBE", "program": "VASP 6.6.1", "values": {"volume": 23.91, "a": 3.994, "b": 11.41, "c": 4.197}}, {"method": "PBE", "program": "our DFT code", "values": {"volume": 23.92, "a": 3.996, "b": 11.417, "c": 4.194}, "vCPU_hours": 0.11, "longest_run": "Our DFT code, PBE relaxation (4 atoms, 2,112 k-points, 5 steps): 15 s on 16 vCPUs (AMD EPYC)"}, {"method": "PBEsol", "program": "our DFT code", "values": {"volume": 22.62, "a": 3.929, "b": 11.211, "c": 4.107}, "vCPU_hours": 0.079, "longest_run": "Our DFT code, PBEsol relaxation (4 atoms, 2,304 k-points, 5 steps): 9 s on 16 vCPUs (AMD EPYC)"}, {"method": "PBEsol", "program": "VASP 6.6.1", "values": {"volume": 22.61, "a": 3.926, "b": 11.207, "c": 4.111}}, {"method": "revPBE", "program": "our DFT code", "values": {"volume": 24.44, "a": 4.021, "b": 11.514, "c": 4.223}, "vCPU_hours": 0.088, "longest_run": "Our DFT code, revPBE relaxation (4 atoms, 400 k-points, 7 steps): 13 s on 4 vCPUs (AMD EPYC)"}, {"method": "RPBE", "program": "our DFT code", "values": {"volume": 24.65, "a": 4.031, "b": 11.552, "c": 4.235}, "vCPU_hours": 0.11, "longest_run": "Our DFT code, RPBE relaxation (4 atoms, 400 k-points, 7 steps): 14 s on 4 vCPUs (AMD EPYC)"}], "GGAs with dispersion forces": [{"method": "BEEF-vdW", "program": "VASP 6.6.1", "values": {"volume": 24.41, "a": 4.003, "b": 11.377, "c": 4.287}}, {"method": "optB86b-vdW", "program": "VASP 6.6.1", "values": {"volume": 23.17, "a": 3.95, "b": 11.215, "c": 4.184}}, {"method": "optB88-vdW", "program": "VASP 6.6.1", "values": {"volume": 23.73, "a": 3.982, "b": 11.3, "c": 4.22}}, {"method": "PBE+D3", "program": "our DFT code", "values": {"volume": 22.83, "a": 3.942, "b": 11.141, "c": 4.159}, "vCPU_hours": 0.19, "longest_run": "Our DFT code, PBE+D3 relaxation (4 atoms, 2,304 k-points, 6 steps): 33 s on 16 vCPUs (Intel Xeon)"}, {"method": "rev-vdW-DF2", "program": "VASP 6.6.1", "values": {"volume": 23.28, "a": 3.957, "b": 11.238, "c": 4.188}}, {"method": "revPBE+D3", "program": "our DFT code", "values": {"volume": 22.44, "a": 3.916, "b": 11.029, "c": 4.157}, "vCPU_hours": 0.089, "longest_run": "Our DFT code, revPBE+D3 relaxation (4 atoms, 400 k-points, 5 steps): 12 s on 4 vCPUs (AMD EPYC)"}, {"method": "rVV10", "program": "VASP 6.6.1", "values": {"volume": 24.62, "a": 4.028, "b": 11.377, "c": 4.298}}, {"method": "vdW-DF-cx", "program": "VASP 6.6.1", "values": {"volume": 22.73, "a": 3.93, "b": 11.141, "c": 4.154}}, {"method": "vdW-DF2", "program": "VASP 6.6.1", "values": {"volume": 26.4, "a": 4.101, "b": 11.635, "c": 4.427}}, {"method": "vdW-DF3-opt2", "program": "VASP 6.6.1", "values": {"volume": 23.16, "a": 3.95, "b": 11.217, "c": 4.182}}], "meta-GGAs": [{"method": "LAK", "program": "VASP 6.6.1", "values": {"volume": 25.41, "a": 4.062, "b": 11.722, "c": 4.269}}, {"method": "MS2", "program": "VASP 6.6.1", "values": {"volume": 22.95, "a": 3.945, "b": 11.225, "c": 4.146}}, {"method": "revTPSS", "program": "VASP 6.6.1", "values": {"volume": 22.99, "a": 3.942, "b": 11.166, "c": 4.178}}, {"method": "r²SCAN", "program": "our DFT code", "values": {"volume": 23.62, "a": 3.972, "b": 11.518, "c": 4.13}, "vCPU_hours": 0.15, "longest_run": "Our DFT code, r²SCAN relaxation (4 atoms, 400 k-points, 7 steps): 17 s on 4 vCPUs (AMD EPYC)"}, {"method": "r²SCAN", "program": "VASP 6.6.1", "values": {"volume": 23.6, "a": 3.968, "b": 11.504, "c": 4.136}}, {"method": "r²SCAN", "program": "ABINIT 10.8.3", "values": {"volume": 23.71, "a": 3.978, "b": 11.49, "c": 4.151}}, {"method": "r²SCAN+D3", "program": "our DFT code", "values": {"volume": 23.11, "a": 3.948, "b": 11.366, "c": 4.12}, "vCPU_hours": 0.13, "longest_run": "Our DFT code, r²SCAN+D3 relaxation (4 atoms, 400 k-points, 7 steps): 17 s on 4 vCPUs (AMD EPYC)"}, {"method": "r²SCAN+D4", "program": "our DFT code", "values": {"volume": 23.31, "a": 3.957, "b": 11.422, "c": 4.126}, "vCPU_hours": 0.11, "longest_run": "Our DFT code, r²SCAN+D4 relaxation (4 atoms, 400 k-points, 7 steps): 15 s on 4 vCPUs (AMD EPYC)"}, {"method": "r²SCAN+rVV10", "program": "our DFT code", "values": {"volume": 23.19, "a": 3.953, "b": 11.39, "c": 4.121}, "vCPU_hours": 0.25, "longest_run": "Our DFT code, r²SCAN+rVV10 relaxation (4 atoms, 2,304 k-points, 6 steps): 40 s on 16 vCPUs (Intel Xeon)"}, {"method": "SCAN", "program": "VASP 6.6.1", "values": {"volume": 23.4, "a": 3.97, "b": 11.445, "c": 4.121}}], "hybrid functionals": [{"method": "B3LYP", "program": "our DFT code", "values": {"volume": 24.92, "a": 4.034, "b": 11.504, "c": 4.295}, "vCPU_hours": 3.7, "longest_run": "Our DFT code, B3LYP relaxation (4 atoms, 288 k-points, 8 steps): 7.9 min on 16 vCPUs (AMD EPYC)"}, {"method": "HSE06", "program": "our DFT code", "values": {"volume": 23.52, "a": 3.968, "b": 11.344, "c": 4.181}, "vCPU_hours": 2.7, "longest_run": "Our DFT code, HSE06 single point (4 atoms, 288 k-points, spin-polarised): 4.0 min on 16 vCPUs (Intel Xeon)"}, {"method": "HSE06", "program": "VASP 6.6.1", "values": {"volume": 23.27, "a": 3.948, "b": 10.769, "c": 4.378}}, {"method": "HSE06+D3", "program": "our DFT code", "values": {"volume": 21.91, "a": 3.893, "b": 10.904, "c": 4.13}, "vCPU_hours": 2.6, "longest_run": "Our DFT code, HSE06+D3 relaxation (4 atoms, 288 k-points, 6 steps): 5.2 min on 16 vCPUs (AMD EPYC)"}, {"method": "HSEsol", "program": "our DFT code", "values": {"volume": 22.7, "a": 3.932, "b": 11.193, "c": 4.127}, "vCPU_hours": 2.4, "longest_run": "Our DFT code, HSEsol relaxation (4 atoms, 288 k-points, 6 steps): 3.0 min on 16 vCPUs (AMD EPYC)"}, {"method": "PBE0", "program": "our DFT code", "values": {"volume": 23.59, "a": 3.974, "b": 11.32, "c": 4.196}, "vCPU_hours": 3.5, "longest_run": "Our DFT code, PBE0 relaxation (4 atoms, 288 k-points, 8 steps): 4.3 min on 16 vCPUs (AMD EPYC)"}, {"method": "r²SCAN0", "program": "our DFT code", "values": {"volume": 23.51, "a": 3.963, "b": 11.408, "c": 4.16}, "vCPU_hours": 2.7, "longest_run": "Our DFT code, r²SCAN0 relaxation (4 atoms, 288 k-points, 5 steps): 3.4 min on 16 vCPUs (AMD EPYC)"}, {"method": "r²SCANh", "program": "our DFT code", "values": {"volume": 23.58, "a": 3.977, "b": 11.499, "c": 4.125}, "vCPU_hours": 2.4, "longest_run": "Our DFT code, r²SCANh relaxation (4 atoms, 288 k-points, 4 steps): 3.0 min on 16 vCPUs (AMD EPYC)"}]}, "without_a_value": [{"methods": ["r²SCAN-L in VASP"], "why": "Our set-up doesn't run it."}, {"methods": ["OFR2 in VASP"], "why": "Our set-up doesn't run it."}], "notes_on_the_results": {"notes_on_several_methods": [{"methods": ["MACE-MPA-0 (a learned potential that was trained on PBE), at its own relaxed structure and not DFT's", "PET-MAD (a learned potential that was trained on r²SCAN), at its own relaxed structure and not DFT's", "PET-OMat (a learned potential that was trained on PBE), at its own relaxed structure and not DFT's", "PET-OMATPES (a learned potential that was trained on r²SCAN), at its own relaxed structure and not DFT's"], "note": "The two that learned r²SCAN differ by 3% in volume, so the structure above is doubtful, and the other's may be the nearer to r²SCAN's own."}]}}